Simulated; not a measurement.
{"layers_of": "vtms", "formula": "SiC5H12", "series": "Only the coverage changes.", "abbreviations": {"vtms": "vinyltrimethylsilane, SiC5H12"}, "face": "θ-CuAl₂(001)", "about": "Part of a network of reactions for the thermal atomic layer deposition of CuAl2 on itself. The slab was cut from the crystal at rev-vdW-DF2's lattice (a = 6.044, c = 4.870 Å), and is 7.1 Å thick, with its lowest 55% of atoms held and Al outermost. In rev-vdW-DF2 it had the lowest surface energy of 29 endings of 9 low-index faces that aren't polar, each in its smallest cell, at chemical potentials midway between those of the film's equilibria with its two neighbouring solids. In rev-vdW-DF2's tests of this slab with Cl, CO and an adatom, a finer k-mesh than the energies' moved an energy of adsorption by up to 0.07 eV (5.8%), a wider cell (where the site was the same) by 0.02 eV (1.8%), and more held layers by 0.10 eV (8.0%), where the percentages are of those energies' mean size. The film is taken to be this form of the crystal, though it may grow in another, or be amorphous.", "method": "Plane-wave PAW DFT in our DFT code. rev-vdW-DF2 made the structures and vibrations, from starts that learned potentials proposed, and r²SCAN+rVV10, optB88-vdW and RPBE are single points on those structures. optB88-vdW is close kin to rev-vdW-DF2, so their agreement shows little. RPBE has no dispersion, so it binds large fragments too weakly, to the slab and to each other. A star marks what is adsorbed. Energies are electronic, with no zero-point energy unless they say so. PET-MAD ran with D3 dispersion. The slab is Al80Cu30, with its lowest 60 atoms held, in a cell of 1.83 nm² by 27.5 Å, with a dipole correction. Its k-mesh is 2×2 shifted for structures and 3×3 for energies, which are extrapolated from a Gaussian smearing of 0.2 eV. Each energy had a search for lower electronic states. rev-vdW-DF2's also tested for a magnet, and the other methods have spin only where it found one. Each layer is the lowest that was found with every copy whole and touching the slab, and with no atom of the slab over about 1.8 Å from its site. It has to repeat with the cell, so an order that doesn't fit is missed. Copies may not come within bonding distance, of about 1.25 single bonds, except by metal, Si or B atoms, or as bare P. Nothing here tests a layer against breaking up, or against a compound of the film. The cell holds only a few copies, and some counts can't pack evenly in it. So where the binding jumps, and by how much, depends on the cell as well as on the ligand. ", "known_errors": ["Against 9 binding energies of H, O and small molecules on Ru, Rh and Ir, derived from measurements, the mean absolute error was 0.33 eV (29% of the mean size) in rev-vdW-DF2, 0.49 (43%) in r²SCAN+rVV10, 0.33 (29%) in optB88-vdW and 0.29 (25%) in RPBE. In rev-vdW-DF2, all of them were too strong. RPBE's error is mostly that of NH₃ and two alkanes, which it binds too weakly or not at all. In rev-vdW-DF2, 7 differences between them of over 0.2 eV (0.61 on average) were 25% off, and 100% had the right sign. So rev-vdW-DF2 missed our pass mark (0.2 eV and 25%, with differences under 50% off and 85% right in sign). Trends between faces are barely tested. No measured case had a halogen, a precursor or a large ligand, or was on Mo or a compound.", "Against the 7 densest layers seen in vacuum on Ru and Rh, the mean absolute error was 0.10 of a layer (17% of the mean size) in rev-vdW-DF2, 0.14 (23%) in r²SCAN+rVV10, 0.10 (17%) in optB88-vdW and 0.08 (14%) in RPBE. Ours end where one more molecule binds by under 30 kT, partly at assumed temperatures, and Cl's and Br's were 56% and 31% too dense in rev-vdW-DF2, though slow sticking may limit the measured ones. Against 2 measured falls of binding with coverage on Ru, the mean absolute error was 0.18 eV (41% of the mean size) in rev-vdW-DF2, 0.15 (34%) in r²SCAN+rVV10, 0.18 (40%) in optB88-vdW and 0.07 (16%) in RPBE. So rev-vdW-DF2 met our pass mark (20% in the layers, and 0.2 eV and 50% in the falls). No measured case was of a large ligand, or on Mo or a compound.", "For 42 random fragments and faces, a search twice as long from another seed differed by 0.010 eV a copy on average over 216 counts (4% of their mean change with coverage), and 0.24 at worst, where no atom of the slab had moved by over 0.8 Å. Where one had, it was 0.037 eV a copy on average over 69 counts (11% of their mean change with coverage), and 0.23 at worst.", "In 54 random cases with no spin in the narrower cells, VASP's r²SCAN+rVV10 gave the changes in a copy's mean energy with coverage within 0.011 eV of this program's on average (2.4% of their mean size), and 0.05 eV at worst."], "search": "At each count the learned potential PET-MAD began 48 to 96 relaxations, of ordered and random arrangements and of changes to the lowest. Another learned potential also ranked the lowest, with short anneals. DFT relaxed up to 5 of each count, and a lower one may exist.", "reaction": "vtms(g) → vtms*", "how_to_read": "A further copy's energy is the mean for those added since the row before. Structures have z from the clean slab's highest atom, and leave out H. Distances between copies leave out H.", "clean_face_in_rev-vdW-DF2": {"sides_Å": [[13.52, 0.0], [0.0, 13.52]], "repeats_of_its_smallest_cell": 5, "work_function_eV": 4.06, "highest_atoms_Å": "Al 4.99 8.20 -2.27; Al 10.39 10.90 -2.27; Al 2.28 0.08 -2.27; Al 7.69 2.79 -2.27; Al 13.09 5.49 -2.27; Al 8.20 8.53 -2.27; Al 0.09 11.23 -2.27; Al 5.49 0.42 -2.27; Al 10.90 3.12 -2.27; Al 2.79 5.83 -2.27; Al 5.32 4.98 -2.27; Al 10.73 7.69 -2.27; Al 2.62 10.39 -2.27; Al 8.02 13.09 -2.27; Al 13.43 2.28 -2.27; Al 8.53 5.32 -2.27; Al 0.42 8.02 -2.27; Al 5.83 10.73 -2.27; Al 11.23 13.43 -2.27; Al 3.12 2.62 -2.27; Cu 6.76 6.76 -0.96; Cu 12.16 9.46 -0.96; Cu 4.05 12.16 -0.96; Cu 9.46 1.35 -0.96; Cu 1.35 4.05 -0.96; Cu 2.70 8.11 -0.96; Cu 8.11 10.81 -0.96; Cu 0.00 0.00 -0.96; Cu 5.41 2.70 -0.96; Cu 10.81 5.41 -0.96; Al 9.05 6.87 0.00; Al 0.94 9.57 0.00; Al 6.34 12.28 0.00; Al 11.75 1.46 0.00; Al 3.64 4.16 0.00; Al 6.87 4.47 0.00; Al 12.27 7.17 0.00; Al 4.16 9.88 0.00; Al 9.57 12.58 0.00; Al 1.46 1.77 0.00; Al 6.65 9.05 0.00; Al 12.05 11.75 0.00; Al 3.94 0.94 0.00; Al 9.35 3.64 0.00; Al 1.24 6.34 0.00; Al 4.47 6.65 0.00; Al 9.88 9.35 0.00; Al 1.77 12.05 0.00; Al 7.18 1.24 0.00; Al 12.58 3.94 0.00"}, "layers": [{"copies": 1, "per_nm²": 0.5, "each_further_copy_eV": {"rev-vdW-DF2": -1.46, "r²SCAN+rVV10": -1.66, "optB88-vdW": -1.56, "RPBE": -0.51, "range": "1.15 eV, 89% of their mean size (0.20 eV without RPBE)", "signs": "agree"}, "in_rev-vdW-DF2": {"copies_by_their_bonds": {"C to 1 Al (×2)": 1}, "bonds_to_the_slab_Å": {"C–Al": "2.01"}, "mean_bader_charge_e": -1.39, "work_function_eV": 4.02, "largest_move_of_a_slab_atom_Å": 0.54, "structure_Å": "C 1.32 10.09 1.96; C 1.31 11.64 2.02; Si 2.13 12.31 3.58; C 1.44 11.40 5.08; C 4.00 12.04 3.52; C 1.76 14.15 3.78"}}, {"copies": 2, "per_nm²": 1.1, "each_further_copy_eV": {"rev-vdW-DF2": -1.55, "r²SCAN+rVV10": -1.75, "optB88-vdW": -1.69, "RPBE": -0.4, "range": "1.35 eV, 100% of their mean size (0.20 eV without RPBE)", "signs": "agree"}, "mean_of_all_copies_eV": {"rev-vdW-DF2": -1.5, "r²SCAN+rVV10": -1.71, "optB88-vdW": -1.62, "RPBE": -0.45}, "in_rev-vdW-DF2": {"copies_by_their_bonds": {"C to 1 Al (×2)": 2}, "bonds_to_the_slab_Å": {"C–Al": "2.01"}, "to_the_nearest_other_copy_Å": "4.17", "mean_bader_charge_e": -1.4, "work_function_eV": 4.01, "largest_move_of_a_slab_atom_Å": 0.61, "structure_Å": "C 1.33 10.12 1.94; C 1.40 11.67 2.05; Si 2.34 12.22 3.60; C 1.70 11.28 5.10; C 4.19 11.85 3.42; C 2.12 14.07 3.90; C 12.19 3.39 1.94; C 12.12 1.84 2.05; Si 11.17 1.29 3.60; C 11.82 2.22 5.10; C 9.33 1.66 3.43; C 11.40 -0.56 3.89"}}, {"copies": 3, "per_nm²": 1.6, "each_further_copy_eV": {"rev-vdW-DF2": -1.59, "r²SCAN+rVV10": -1.78, "optB88-vdW": -1.75, "RPBE": -0.39, "range": "1.39 eV, 101% of their mean size (0.19 eV without RPBE)", "signs": "agree"}, "mean_of_all_copies_eV": {"rev-vdW-DF2": -1.53, "r²SCAN+rVV10": -1.73, "optB88-vdW": -1.66, "RPBE": -0.43}, "in_rev-vdW-DF2": {"copies_by_their_bonds": {"C to 1 Al (×2)": 3}, "bonds_to_the_slab_Å": {"C–Al": "2.01"}, "to_the_nearest_other_copy_Å": "3.86 to 4.01", "work_function_eV": 3.96, "largest_move_of_a_slab_atom_Å": 0.62, "structure_Å": "C 1.38 10.12 1.93; C 1.33 11.67 2.01; Si 2.14 12.37 3.57; C 1.60 11.36 5.07; C 4.03 12.31 3.45; C 1.61 14.16 3.82; C 11.75 2.11 1.98; C 12.68 3.36 2.02; Si 12.40 4.41 3.57; C 12.39 3.31 5.10; C 13.80 5.67 3.76; C 10.75 5.32 3.47; C 3.98 4.70 1.93; C 4.09 6.24 2.07; Si 5.03 6.73 3.63; C 4.29 5.82 5.11; C 6.85 6.27 3.48; C 4.89 8.58 3.94"}}, {"copies": 4, "per_nm²": 2.2, "each_further_copy_eV": {"rev-vdW-DF2": -1.54, "r²SCAN+rVV10": -1.72, "optB88-vdW": -1.73, "RPBE": -0.29, "range": "1.44 eV, 109% of their mean size (0.19 eV without RPBE)", "signs": "agree"}, "mean_of_all_copies_eV": {"rev-vdW-DF2": -1.53, "r²SCAN+rVV10": -1.73, "optB88-vdW": -1.68, "RPBE": -0.4}, "in_rev-vdW-DF2": {"copies_by_their_bonds": {"C to 1 Al (×2)": 4}, "bonds_to_the_slab_Å": {"C–Al": "1.99 to 2.03"}, "to_the_nearest_other_copy_Å": "3.66 to 3.85", "mean_bader_charge_e": -1.39, "work_function_eV": 3.98, "largest_move_of_a_slab_atom_Å": 0.79, "structure_Å": "C 1.39 10.21 1.91; C 1.41 11.75 2.05; Si 2.24 12.42 3.60; C 1.68 11.41 5.09; C 4.12 12.36 3.47; C 1.71 14.22 3.86; C 11.89 2.30 1.87; C 12.76 3.56 2.09; Si 12.36 4.50 3.67; C 12.32 3.32 5.14; C 13.70 5.81 3.96; C 10.68 5.34 3.53; C 11.17 11.82 1.85; C 9.94 12.72 2.09; Si 8.99 12.35 3.67; C 7.79 13.76 4.01; C 8.04 10.72 3.52; C 10.21 12.21 5.10; C 4.00 4.72 1.92; C 4.07 6.27 2.07; Si 4.99 6.76 3.64; C 4.34 5.77 5.10; C 6.84 6.43 3.47; C 4.72 8.59 3.98"}}, {"copies": 5, "per_nm²": 2.7, "each_further_copy_eV": {"rev-vdW-DF2": -1.29, "r²SCAN+rVV10": -1.59, "optB88-vdW": -1.52, "RPBE": 0.81, "range": "2.40 eV, 184% of their mean size (0.30 eV without RPBE)", "signs": "differ, but only by RPBE's"}, "mean_of_all_copies_eV": {"rev-vdW-DF2": -1.49, "r²SCAN+rVV10": -1.7, "optB88-vdW": -1.65, "RPBE": -0.16}, "in_rev-vdW-DF2": {"copies_by_their_bonds": {"C to 1 Al (×2)": 5}, "bonds_to_the_slab_Å": {"C–Al": "2.01 to 2.02"}, "to_the_nearest_other_copy_Å": "3.53 to 3.54", "work_function_eV": 3.92, "largest_move_of_a_slab_atom_Å": 0.77, "structure_Å": "C 9.60 7.54 1.81; C 9.43 9.05 2.06; Si 10.15 9.62 3.71; C 9.53 8.56 5.14; C 12.03 9.56 3.61; C 9.66 11.40 4.05; C 12.30 2.13 1.81; C 12.14 3.65 2.06; Si 12.87 4.22 3.70; C 12.23 3.18 5.14; C 14.75 4.13 3.61; C 12.40 6.01 4.04; C 1.49 10.24 1.81; C 1.32 11.76 2.06; Si 2.04 12.32 3.71; C 1.42 11.26 5.14; C 3.92 12.27 3.61; C 1.53 14.10 4.06; C 4.19 4.84 1.81; C 4.03 6.35 2.06; Si 4.76 6.92 3.70; C 4.28 8.71 4.04; C 4.12 5.88 5.14; C 6.63 6.84 3.61; C 6.89 12.94 1.81; C 6.73 14.46 2.06; Si 7.46 15.03 3.71; C 6.83 13.98 5.14; C 9.33 14.96 3.61; C 6.97 16.81 4.05"}}, {"copies": 6, "per_nm²": 3.3, "mean_of_all_copies_eV": {"rev-vdW-DF2": -1.13, "r²SCAN+rVV10": -1.35, "optB88-vdW": -1.29, "RPBE": 0.4}, "in_rev-vdW-DF2": {"copies_by_their_bonds": {"C to 1 Al (×2)": 5, "C to 1 Al; C to 2 Al": 1}, "bonds_to_the_slab_Å": {"C–Al": "1.98 to 2.32"}, "to_the_nearest_other_copy_Å": "3.11 to 3.41", "mean_bader_charge_e": -1.4, "work_function_eV": 3.85, "largest_move_of_a_slab_atom_Å": 0.9, "structure_Å": "C 3.77 5.07 1.79; C 4.65 6.29 2.14; Si 4.16 7.10 3.78; C 5.50 8.14 4.59; C 2.71 8.27 3.47; C 3.80 5.77 5.08; C 12.16 2.22 1.86; C 12.30 3.74 2.19; Si 13.08 4.17 3.88; C 11.76 4.34 5.23; C 14.26 2.90 4.59; C 14.12 5.74 3.78; C 6.78 -0.46 1.83; C 7.57 0.84 2.09; Si 7.46 1.65 3.79; C 9.18 2.28 4.18; C 6.24 3.09 3.91; C 7.03 0.44 5.18; C 2.33 15.12 1.81; C 3.66 14.39 2.18; Si 3.38 13.04 3.47; C 3.17 13.84 5.17; C 4.63 11.63 3.69; C 1.83 12.04 3.12; C 10.40 12.38 1.76; C 11.58 11.46 2.16; Si 11.83 11.57 4.03; C 12.83 10.11 4.69; C 10.10 11.58 4.81; C 12.54 13.20 4.67; C 7.66 8.84 1.91; C 9.06 8.26 1.68; Si 9.54 7.29 3.26; C 11.39 7.09 3.18; C 8.57 5.69 3.36; C 9.16 8.25 4.83"}}, {"copies": 7, "per_nm²": 3.8, "mean_of_all_copies_eV": {"rev-vdW-DF2": -0.74, "r²SCAN+rVV10": -0.9, "optB88-vdW": -0.91, "RPBE": 1.01}, "in_rev-vdW-DF2": {"copies_by_their_bonds": {"C to 1 Al (×2)": 7}, "bonds_to_the_slab_Å": {"C–Al": "1.99 to 2.06"}, "to_the_nearest_other_copy_Å": "3.09 to 3.24", "mean_bader_charge_e": -1.34, "work_function_eV": 4.09, "largest_move_of_a_slab_atom_Å": 0.96, "structure_Å": "C 10.40 12.49 1.79; C 11.72 11.90 2.35; Si 11.89 12.48 4.18; C 13.59 12.57 4.96; C 11.18 14.19 4.44; C 10.93 11.49 5.47; C 6.11 5.32 2.16; C 5.04 6.43 2.19; Si 3.60 6.10 3.33; C 4.04 5.80 5.16; C 2.41 7.56 3.17; C 2.80 4.46 2.84; C 12.10 2.25 1.75; C 12.19 3.72 2.21; Si 12.70 4.03 4.03; C 11.25 4.14 5.24; C 13.83 2.69 4.74; C 13.60 5.66 4.27; C 5.16 9.88 1.79; C 6.57 9.47 2.32; Si 6.52 9.06 4.22; C 7.17 7.40 4.84; C 4.77 9.20 4.91; C 7.50 10.35 5.21; C 9.68 6.37 2.23; C 11.10 6.94 2.34; Si 11.18 8.32 3.60; C 10.80 7.76 5.38; C 12.90 9.09 3.64; C 9.80 9.47 3.10; C 6.78 -0.38 1.80; C 7.50 0.92 2.15; Si 7.41 1.80 3.83; C 8.55 3.26 3.59; C 5.79 2.53 4.46; C 8.00 0.77 5.32; C 2.13 14.83 1.81; C 3.58 14.42 2.23; Si 3.53 13.21 3.69; C 2.49 11.72 3.15; C 2.90 13.98 5.31; C 5.14 12.50 4.35"}}, {"copies": 8, "per_nm²": 4.4, "mean_of_all_copies_eV": {"rev-vdW-DF2": -0.03, "r²SCAN+rVV10": -0.26, "optB88-vdW": -0.17, "RPBE": 1.89}, "in_rev-vdW-DF2": {"copies_by_their_bonds": {"C to 1 Al; C to 2 Al": 6, "C to 1 Al (×2)": 2}, "bonds_to_the_slab_Å": {"C–Al": "1.99 to 2.54"}, "to_the_nearest_other_copy_Å": "2.84 to 3.12", "work_function_eV": 3.92, "largest_move_of_a_slab_atom_Å": 0.94, "structure_Å": "C 3.65 5.00 1.71; C 4.59 6.20 2.02; Si 4.38 6.82 3.80; C 5.90 6.63 4.87; C 3.94 8.62 4.09; C 3.18 5.68 4.66; C 7.03 0.04 1.74; C 7.87 1.25 2.00; Si 7.82 2.47 3.40; C 9.35 3.44 2.94; C 6.28 3.53 3.27; C 8.08 1.99 5.22; C 12.50 2.33 1.81; C 12.68 3.74 2.45; Si 13.17 4.04 4.32; C 11.87 3.56 5.65; C 14.73 3.24 4.97; C 13.45 5.84 4.87; C 0.33 6.91 1.61; C 1.13 8.14 2.04; Si 0.72 9.08 3.62; C 1.51 10.74 3.23; C -1.13 9.07 3.74; C 1.21 8.66 5.43; C 10.47 12.66 1.78; C 11.60 11.82 2.41; Si 11.69 12.34 4.29; C 12.95 11.73 5.58; C 10.14 11.91 5.31; C 11.62 14.20 4.46; C 2.40 1.46 1.65; C 3.74 1.06 2.36; Si 3.31 0.45 4.14; C 3.99 1.67 5.43; C 3.80 -1.18 4.98; C 1.44 0.37 4.17; C 9.69 8.20 1.62; C 8.62 7.22 2.20; Si 9.30 6.78 3.93; C 9.54 8.24 5.10; C 8.65 5.51 5.19; C 10.92 6.09 3.36; C 5.39 9.61 1.53; C 5.55 11.03 2.11; Si 6.62 11.12 3.70; C 8.22 10.45 3.03; C 6.40 10.10 5.29; C 6.81 12.83 4.47"}}], "denser_layers": "The search stopped once further copies bound over 3.5 eV more weakly than a lone one on PET-MAD. Beyond 5 in the cell further copies are unbound against vtms(g) in every method, so those rows are forced packings. A real layer may saturate well before that, or take up more by rebuilding the face further.", "whether_the_methods_agree_on_further_copies": {"margin_eV": 0.05, "on_each_member's_sign": {"agree": 4, "disagree": 1}, "on_each_pair's_order": {"agree": 3, "disagree": 3, "too_close_to_tell": 4}}, "doubts": ["Some of these results are doubtful; see the notes after them."], "notes_on_the_results": {"doubts": ["With 6, 7, 8 in the cell, atoms of the slab move by up to 1.0 Å, which the listed structures don't show. So those energies include a lifting of atoms or a rebuilding of the face, which wasn't searched for itself. They can lie several eV a cell above the lowest, so no further copy's energy is listed between such a row and the next."]}, "run_times": ["a search for a fragment's layers with the learned potential PET-MAD (254 atoms): 5,336 s on 16 vCPUs (AMD EPYC).", "anneals by molecular dynamics, and relaxations with a learned potential, and not DFT, 8 runs (128 to 254 atoms): 103 to 188 s each on one shared H100.", "relaxations with a learned potential, and not DFT, 8 runs (128 to 254 atoms): 2 to 5 s each on one shared H100.", "rev-vdW-DF2 relaxation of a slab in our DFT code, 35 runs (110 to 254 atoms): 31 to 687 s each on 16 vCPUs (AMD EPYC, Intel Xeon).", "rev-vdW-DF2 single point on a slab in our DFT code, with a search for lower electronic states, 7 runs (110 to 200 atoms): 26 to 526 s each on 16 vCPUs (AMD EPYC).", "r²SCAN+rVV10 single point on a slab in our DFT code, with a search for lower electronic states, 6 runs (110 to 200 atoms): 165 to 370 s each on 16 vCPUs (AMD EPYC, Intel Xeon).", "optB88-vdW single point on a slab in our DFT code, with a search for lower electronic states, 6 runs (110 to 200 atoms): 61 to 132 s each on 16 vCPUs (AMD EPYC).", "RPBE single point on a slab in our DFT code, with a search for lower electronic states, 6 runs (110 to 200 atoms): 47 to 117 s each on 16 vCPUs (AMD EPYC).", "rev-vdW-DF2 single point on a slab in our DFT code, with a search for lower electronic states, 3 runs (218 to 254 atoms): 198 to 246 s each on 32 vCPUs (AMD EPYC).", "r²SCAN+rVV10 single point on a slab in our DFT code, with a search for lower electronic states, 3 runs (218 to 254 atoms): 172 to 206 s each on 32 vCPUs (AMD EPYC).", "optB88-vdW single point on a slab in our DFT code, with a search for lower electronic states, 3 runs (218 to 254 atoms): 58 to 77 s each on 32 vCPUs (AMD EPYC).", "RPBE single point on a slab in our DFT code, with a search for lower electronic states, 3 runs (218 to 254 atoms): 50 to 61 s each on 32 vCPUs (AMD EPYC)."]}